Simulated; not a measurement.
{"formula": "Cs2SnAs2S6", "space_group": "P-3m1", "property": "band gap", "method": {"name": "HSE06, without phonons or spin–orbit coupling, but for the values that name the coupling", "program": "dft", "known_error": "In our tests on 150 semiconductors to which it gave 1 to 4 eV, HSE06 missed the measured gap by 0.3 eV on average, and was up to about 1 eV too narrow in ionic ones."}, "notes": ["The change that spin–orbit coupling makes to the gap is from HSE06 made self-consistent with it."], "values": {"band_gap_eV": 1.21, "gap_type": "direct", "valence_top_at": "Γ", "conduction_bottom_at": "Γ", "least_direct_gap_eV": 1.21, "band_gap_with_spin_orbit_eV": 1.21, "least_direct_gap_with_spin_orbit_eV": 1.21}, "structure": {"cell": {"a": 6.781, "c": 7.789}, "sites": [["Cs", "2d", "1/3", "2/3", 0.3915], ["Sn", "1a", 0, 0, 0], ["As", "2d", "1/3", "2/3", 0.9299], ["S", "6i", 0.1676, 0.8324, 0.7856]], "relaxed_in": "r²SCAN+rVV10", "starting_structure": "a calculated one, made by putting other elements into a structure from the Materials Project or the Crystallography Open Database and relaxing it with the learned potential PET-OMat"}, "ground_state": {"method": "r²SCAN+rVV10", "program": "dft", "energy_above_hull_meV_per_atom": 0, "band_gap_eV": 0.61, "band_gap_with_spin_orbit_eV": 0.61, "magnetic_order": "none"}, "notes_on_the_results": {"notes": ["The remaining notes are on the crystal's structure and ground state.", "The crystal's relaxation began in space group P-3 with 11 atoms in the primitive cell, and ended within 0.03 Å of the higher symmetry of space group P-3m1."]}, "run_times": {"this_property": ["HSE06 single point, 2 runs (11 atoms): 8 s (18 k-points) and 10 s (4×4×4 k-mesh) on 16 vCPUs (AMD EPYC).", "HSE06+SOC single point (11 atoms, 18 k-points): 36 s on 16 vCPUs (AMD EPYC).", "Together these used 14 vCPU-minutes."]}}